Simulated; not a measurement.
{"material": "amorphous Ta₆₄Si₃₆ oxide", "nominal_atomic_percent": {"O": 69.88, "Si": 10.84, "Ta": 19.28}, "how_its_cells_were_made": "The learned potential PET-MAD-S 1.6 cooled 6 melts of about 102 atoms (starting temperature 4300 to 4500 K) at 95 to 99 K/ps, with its pressure corrected to DFT's, to 45% of their starting temperature, and then to 300 K in a few ps. VASP, in r²SCAN+rVV10 without spin, then relaxed each glass's atoms and volume at 0 K. Springs kept the hot anions from pairing. So fast a quench leaves more disorder than a real glass has, and the composition may really crystallise or unmix.", "cells": 6, "density": {"method": "The volume that VASP's r²SCAN+rVV10 gave after the learned potential's quench.", "known_error": "It was 4% from the measured density (root mean square) in 45 oxide glasses and dense films.", "g_per_cm3": 5.52}, "thermal_conductivity": {"method": "Calculated by the harmonic theory of Allen and Feldman, in r²SCAN+rVV10 without spin, by our plane-wave PAW DFT code. That relaxed each cell's atoms again at its volume, to 0.003 eV/Å, and found its force constants by perturbation theory, at 500 eV and Γ. They were interpolated to 4×4×4 wavevectors, with the long-ranged forces of the Born charges. A mode's diffusivity sums its couplings to the others by the heat flux, and we gave that sum's delta function a Gaussian's standard deviation of 1.2 to 1.3 meV, which is four spacings of the lower half of the modes. The modes have Bose–Einstein statistics, and the structure is frozen at every temperature. Anharmonicity, the long free paths of sound waves, any electrons' heat and a film's interfaces are left out.", "known_error": "It usually reads low, and it failed its check on films. For about 55 bulk oxide glasses at room temperature, it gave a median 0.8 of the measured value, and 0.65 to 1.1 for eight in ten. About a quarter of those were measured as diffusivities, which we multiplied by our own heat capacities. For 19 oxide and nitride films the median was 0.8 too, but that range was 0.5 to 1.6, and it predicted the changes between one laboratory's films no better than assuming none. In–Zn and In–Ga–Zn oxides read 0.45 to 0.75, and no oxide of Hf or Zr could be checked. Other temperatures are nearly unchecked, and the cold values can be much lower still, as Si₃N₄'s was at 100 K.", "numerical_tests": "In tests on three to fourteen oxide cells each, other k-points, a higher cutoff or HSE06 moved the value at 300 K by under 2%. Twice the atoms moved Al₂O₃'s by 2%, and SiO₂'s by −1 ± 8%. VASP's force constants, with our own sum, agreed within 3% in two cells.", "cautions": ["Some of these results are doubtful; see the notes after them."], "at_300_k_w_per_m_k": 0.601, "its_standard_error_over_the_cells": 0.01, "by_cell_at_300_k_w_per_m_k": {"1": 0.641, "2": 0.601, "3": 0.59, "4": 0.643, "5": 0.56, "6": 0.569}, "thermal_diffusivity_at_300_k_mm2_per_s": 0.312, "by_temperature_w_per_m_k": {"100 K": 0.328, "150 K": 0.432, "200 K": 0.504, "250 K": 0.558, "300 K": 0.601, "400 K": 0.66, "500 K": 0.697, "600 K": 0.722}, "notes_on_the_results": {"cautions": ["In cell 6, some interpolated modes away from Γ are imaginary, and are left out."]}}, "minimum_thermal_conductivity": {"method": "Cahill and Pohl's formula, for comparison, with the speeds of sound from Voigt's averages of VASP's r²SCAN+rVV10 elastic constants. For those a learned potential proposed how the ions follow a strain.", "known_error": "For about 75 oxides and nitrides, the value at 300 K was a median 1.0 times the measured one, and 0.7 to 1.6 for eight in ten. Such cells' Young's moduli average about a fifth under the measured ones, so the speeds are probably a tenth low.", "longitudinal_and_transverse_speeds_km_per_s": [3.96, 2.3], "at_300_k_w_per_m_k": 0.74, "at_high_temperature_w_per_m_k": 0.79}, "thermodynamics": {"method": "Our harmonic sums over the same r²SCAN+rVV10 modes of our DFT code, at constant volume.", "known_error": "They weren't checked against measurements. They leave out anharmonicity, expansion, the glass transition and the configurational entropy.", "heat_capacity_j_per_g_k": {"100 K": 0.146, "150 K": 0.216, "200 K": 0.271, "250 K": 0.315, "300 K": 0.349, "400 K": 0.398, "500 K": 0.429, "600 K": 0.449}, "vibrational_entropy_at_300_k_j_per_k_and_mole_of_atoms": 18.5, "zero_point_energy_mev_per_atom": 82.5}, "vibrations": {"method": "Our sums over the same harmonic r²SCAN+rVV10 modes and Allen–Feldman diffusivities of our DFT code, with the cells pooled. A participation ratio is 1 where all atoms share a mode's energy equally.", "known_error": "They weren't checked against measurements. In four cells of various glasses, VASP's wavenumbers agreed within about 5 cm⁻¹ (root mean square). So small a cell describes the lowest band poorly, and overstates a localised mode's participation ratio.", "columns": ["per cent of the modes", "their mean diffusivity in mm²/s", "per cent of the conductivity at 300 K", "their mean participation ratio at Γ", "per cent of the infrared intensity at Γ, by the Born charges of every cell"], "by_wavenumber_per_cm": {"0 to 100": [10.2, 0.561, 26.4, 0.24, 0.4], "100 to 200": [15.1, 0.365, 24.7, 0.37, 2.3], "200 to 300": [15.0, 0.311, 19.3, 0.4, 7.8], "300 to 400": [13.5, 0.258, 13.0, 0.35, 8.9], "400 to 500": [10.7, 0.16, 5.6, 0.25, 7.7], "500 to 600": [7.4, 0.101, 2.0, 0.14, 8.0], "600 to 700": [6.4, 0.162, 2.3, 0.14, 18.2], "700 to 800": [5.3, 0.295, 2.7, 0.18, 13.4], "800 to 900": [4.4, 0.281, 1.7, 0.19, 11.5], "900 to 1000": [5.2, 0.249, 1.3, 0.17, 12.1], "1000 to 1100": [4.8, 0.22, 0.8, 0.13, 6.6], "1100 to 1200": [1.9, 0.129, 0.2, 0.07, 2.7], "1200 to 1300": [0.2, 0.018, 0.0, 0.03, 0.3]}}, "dielectric_response": {"method": "Perturbation theory in r²SCAN+rVV10 by our DFT code, on a shifted 2×2×2 mesh, with the ions' part from the harmonic modes at Γ. One soft mode can dominate that part in a cell, so these are medians over every cell.", "known_error": "These weren't themselves checked against measurements. In 356 oxide cells both constants were a median 2% above those of a method in VASP, whose static constant erred by about 25% against measured oxides. That one was 1.6 to 1.8 times too high for five of nine films with much La or Zr, and only 0.4 to 0.6 of the four highest measured constants, those of Nb₂O₅, SrTa₂O₆, LaLuO₃ and a bismuth borate.", "electronic_dielectric_constant": 3.34, "static_dielectric_constant": 11.1, "mean_born_charges_e": {"O": -2.16, "Si": 3.8, "Ta": 5.66}}, "run_times": ["r²SCAN+rVV10 relaxation, perturbation theory with a field and Allen–Feldman sums in our DFT code, 6 runs (96 to 103 atoms): 485 to 672 s each on 16 vCPUs (AMD EPYC)."]}